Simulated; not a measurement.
{"material": "amorphous Ta₁O₁.₅₂N₀.₆₅ on GaN", "family": "amorphous insulators on GaN and silicon carbide", "design": {"channel": "GaN", "host": "Ta", "guest": null, "share": 0.2, "nitrogen": 0.3}, "what": "one periodic stack of amorphous Ta₁O₁.₅₂N₀.₆₅ and GaN(0001), with two interfaces", "formula": "Ga120Ta34H18N144O58", "method": "Quenched from the melt with the learned potential PET-MAD, and partly relaxed in r²SCAN with the channel's inner planes held. The barriers use this stack's line-up, HSE06 edges for the channel, and dielectric-dependent PBE0 edges for the vibrating glass. The channel is two mirrored halves, whose backs are capped with hydrogen and face each other across a gap.", "check_against_measurements": {"summary": "Barriers for holes were compared with 18 photoemission values from three groups, mostly of simple oxides on GaN. A change of insulator within one group's values was 0.63 eV off, against 1.03 eV for predicting no change, but among the metal oxides alone it was hardly better than predicting no change. Barriers for electrons failed the same check (1.6 eV off, no better than no change), and oxynitrides, the interface's own dipole and the other properties are unchecked.", "properties": {"barrier for holes": {"bar": "missed, with an error in a change of 0.63 eV, where 0.5 was allowed and predicting no change gives 1.03", "least_change_taken_as_resolved": "0.65 eV"}}, "failed": {"barrier for electrons": "an error in a change of 1.63 eV, against a bar of 0.50 and 1.60 for predicting no change"}}, "known_limit": "Against 12 measured cases on GaN and SiC, ten of this method's conduction edges were within about 0.8 eV, as often high as low. MgO's was about 3 eV too low, and that of an oxide of Al and Ti 1.5 eV too high. So a change in the barrier for electrons between insulators was no better than predicting none.", "caveats": ["By our own rule, a cell is partly crystallised if its cations' strongest Bragg peak is over half a perfect crystal's. Glassy ones have 0.15 to 0.4 of it, and some lie between.", "The hybrid's gaps of these glasses can miss those of real films by about 2 eV either way. Silica's is 9.9 eV against a measured 8.9 (Afanas'ev and Stesmans, 2000), and MgO's barriers on GaN are 2.3 eV for holes and 0.1 for electrons, against a measured 1.2 and 2.8 (Supardan and colleagues, 2019)."], "against_photoemission": "This very pair wasn't compared. In the check's Ta₂O₅ on GaN, the insulator's conduction edge over the channel's valence edge is 0.78 eV above one group's measured value, and the barrier for holes is 0.44 eV above one group's measured value. Nitrogen moves the valence edge, and this design may miss by another amount.", "quench_ps": 13.8, "partly_crystallised": false, "strongest_bragg_peak_of_the_cations": 0.221, "barriers_ev": {"electrons": 0.771, "holes": -0.111}, "r2scan_gap_at_one_k_point_ev": 1.912, "largest_force_left_ev_angstrom": 0.117, "structure_from_learned_potential": {"lattice_angstrom": [[9.567, 5.524, 0.0], [-9.567, 5.524, 0.0], [0.0, 0.0, 46.544]], "sites_fractional": [["Ga", 0.9956, 0.4972, 0.6015], ["Ga", 0.1631, 0.8314, 0.6004], ["Ga", 0.9966, 0.0009, 0.6031], ["Ga", 0.1621, 0.3327, 0.602], ["Ga", 0.3298, 0.6654, 0.6027], ["Ga", 0.329, 0.1644, 0.6036], ["Ga", 0.4895, 0.4957, 0.6028], ["Ga", 0.6582, 0.8298, 0.6034], ["Ga", 0.4953, 0.0004, 0.6018], ["Ga", 0.6601, 0.3355, 0.6019], ["Ga", 0.8335, 0.6687, 0.6024], ["Ga", 0.8237, 0.1602, 0.6044], ["N", 0.1625, 0.6639, 0.5886], ["N", 0.3292, 0.0003, 0.588], ["N", 0.1645, 0.1668, 0.5894], ["N", 0.3264, 0.4986, 0.5882], ["N", 0.4933, 0.8321, 0.5884], ["N", 0.4931, 0.3313, 0.5886], ["N", 0.6623, 0.6632, 0.5901], ["N", 0.827, 0.9957, 0.5894], ["N", 0.6638, 0.1695, 0.5895], ["N", 0.83, 0.4993, 0.589], ["N", 0.9975, 0.8359, 0.589], ["N", 0.991, 0.3271, 0.5892], ["Ga", 0.1669, 0.6662, 0.5467], ["Ga", 0.3335, 0.0008, 0.5466], ["Ga", 0.1669, 0.1667, 0.5472], ["Ga", 0.3326, 0.4999, 0.5467], ["Ga", 0.4991, 0.8329, 0.5469], ["Ga", 0.4988, 0.3329, 0.5469], ["Ga", 0.666, 0.6663, 0.5476], ["Ga", 0.8324, 0.9995, 0.5474], ["Ga", 0.667, 0.1673, 0.5472], ["Ga", 0.833, 0.4999, 0.5469], ["Ga", 0.9996, 0.8341, 0.5468], ["Ga", 0.9985, 0.3319, 0.5472], ["N", 0.0, 0.5, 0.5333], ["N", 0.1667, 0.8333, 0.5333], ["N", 0.0, 0.0, 0.5333], ["N", 0.1667, 0.3333, 0.5333], ["N", 0.3333, 0.6667, 0.5333], ["N", 0.3333, 0.1667, 0.5333], ["N", 0.5, 0.5, 0.5333], ["N", 0.6667, 0.8333, 0.5333], ["N", 0.5, 0.0, 0.5333], ["N", 0.6667, 0.3333, 0.5333], ["N", 0.8333, 0.6667, 0.5333], ["N", 0.8333, 0.1667, 0.5333], ["Ga", 0.0, 0.5, 0.4912], ["Ga", 0.1667, 0.8333, 0.4912], ["Ga", 0.0, 0.0, 0.4912], ["Ga", 0.1667, 0.3333, 0.4912], ["Ga", 0.3333, 0.6667, 0.4912], ["Ga", 0.3333, 0.1667, 0.4912], ["Ga", 0.5, 0.5, 0.4912], ["Ga", 0.6667, 0.8333, 0.4912], ["Ga", 0.5, 0.0, 0.4912], ["Ga", 0.6667, 0.3333, 0.4912], ["Ga", 0.8333, 0.6667, 0.4912], ["Ga", 0.8333, 0.1667, 0.4912], ["N", 0.1667, 0.6667, 0.4775], ["N", 0.3333, 1.0, 0.4775], ["N", 0.1667, 0.1667, 0.4775], ["N", 0.3333, 0.5, 0.4775], ["N", 0.5, 0.8333, 0.4775], ["N", 0.5, 0.3333, 0.4775], ["N", 0.6667, 0.6667, 0.4775], ["N", 0.8333, 1.0, 0.4775], ["N", 0.6667, 0.1667, 0.4775], ["N", 0.8333, 0.5, 0.4775], ["N", 0.0, 0.8333, 0.4775], ["N", 1.0, 0.3333, 0.4775], ["Ga", 0.1667, 0.6667, 0.4354], ["Ga", 0.3333, 1.0, 0.4354], ["Ga", 0.1667, 0.1667, 0.4354], ["Ga", 0.3333, 0.5, 0.4354], ["Ga", 0.5, 0.8333, 0.4354], ["Ga", 0.5, 0.3333, 0.4354], ["Ga", 0.6667, 0.6667, 0.4354], ["Ga", 0.8333, 1.0, 0.4354], ["Ga", 0.6667, 0.1667, 0.4354], ["Ga", 0.8333, 0.5, 0.4354], ["Ga", 0.0, 0.8333, 0.4354], ["Ga", 1.0, 0.3333, 0.4354], ["N", 0.0, 0.5, 0.4217], ["N", 0.1667, 0.8333, 0.4217], ["N", 0.0, 0.0, 0.4217], ["N", 0.1667, 0.3333, 0.4217], ["N", 0.3333, 0.6667, 0.4217], ["N", 0.3333, 0.1667, 0.4217], ["N", 0.5, 0.5, 0.4217], ["N", 0.6667, 0.8333, 0.4217], ["N", 0.5, 0.0, 0.4217], ["N", 0.6667, 0.3333, 0.4217], ["N", 0.8333, 0.6667, 0.4217], ["N", 0.8333, 0.1667, 0.4217], ["Ga", 0.0, 0.5, 0.3796], ["Ga", 0.1667, 0.8333, 0.3796], ["Ga", 0.0, 0.0, 0.3796], ["Ga", 0.1667, 0.3333, 0.3796], ["Ga", 0.3333, 0.6667, 0.3796], ["Ga", 0.3333, 0.1667, 0.3796], ["Ga", 0.5, 0.5, 0.3796], ["Ga", 0.6667, 0.8333, 0.3796], ["Ga", 0.5, 0.0, 0.3796], ["Ga", 0.6667, 0.3333, 0.3796], ["Ga", 0.8333, 0.6667, 0.3796], ["Ga", 0.8333, 0.1667, 0.3796], ["N", 0.1667, 0.6667, 0.3659], ["N", 0.3333, 1.0, 0.3659], ["N", 0.1667, 0.1667, 0.3659], ["N", 0.3333, 0.5, 0.3659], ["N", 0.5, 0.8333, 0.3659], ["N", 0.5, 0.3333, 0.3659], ["N", 0.6667, 0.6667, 0.3659], ["N", 0.8333, 1.0, 0.3659], ["N", 0.6667, 0.1667, 0.3659], ["N", 0.8333, 0.5, 0.3659], ["N", 0.0, 0.8333, 0.3659], ["N", 1.0, 0.3333, 0.3659], ["H", 0.3333, 1.0, 0.3439], ["H", 0.1667, 0.1667, 0.3439], ["H", 0.3333, 0.5, 0.3439], ["H", 0.5, 0.8333, 0.3439], ["H", 0.6667, 0.6667, 0.3439], ["H", 0.6667, 0.1667, 0.3439], ["H", 0.8333, 0.5, 0.3439], ["H", 0.0, 0.8333, 0.3439], ["H", 1.0, 0.3333, 0.3439], ["Ga", 0.9986, 0.5005, 0.997], ["Ga", 0.1677, 0.8367, 0.0001], ["Ga", 0.0004, 0.0015, 0.0015], ["Ga", 0.1656, 0.3354, 0.0025], ["Ga", 0.3374, 0.6711, 0.0013], ["Ga", 0.333, 0.1679, 0.9999], ["Ga", 0.5021, 0.5051, 0.0004], ["Ga", 0.6683, 0.8356, 0.0023], ["Ga", 0.5019, 0.0031, 0.0012], ["Ga", 0.6655, 0.3338, 0.0009], ["Ga", 0.8388, 0.6699, 0.0002], ["Ga", 0.83, 0.1682, 0.0009], ["N", 0.1657, 0.6672, 0.0122], ["N", 0.3338, 0.0027, 0.014], ["N", 0.1673, 0.1679, 0.0142], ["N", 0.3333, 0.5018, 0.0146], ["N", 0.5029, 0.8382, 0.015], ["N", 0.4976, 0.3353, 0.0134], ["N", 0.6712, 0.669, 0.0141], ["N", 0.8359, 0.0044, 0.0144], ["N", 0.6651, 0.1686, 0.0153], ["N", 0.8352, 0.5011, 0.0139], ["N", 0.0026, 0.8364, 0.0148], ["N", 0.9983, 0.3362, 0.0133], ["Ga", 0.1657, 0.6661, 0.055], ["Ga", 0.3334, 0.0005, 0.0558], ["Ga", 0.1671, 0.1665, 0.0561], ["Ga", 0.3338, 0.5004, 0.0562], ["Ga", 0.5004, 0.8343, 0.0564], ["Ga", 0.4997, 0.3335, 0.0556], ["Ga", 0.6677, 0.6666, 0.0559], ["Ga", 0.8341, 0.001, 0.0562], ["Ga", 0.6664, 0.167, 0.0564], ["Ga", 0.8342, 0.5002, 0.0555], ["Ga", 0.0003, 0.8334, 0.0561], ["Ga", 0.9992, 0.3343, 0.0555], ["N", 0.0, 0.5, 0.0696], ["N", 0.1667, 0.8333, 0.0696], ["N", 0.0, 0.0, 0.0696], ["N", 0.1667, 0.3333, 0.0696], ["N", 0.3333, 0.6667, 0.0696], ["N", 0.3333, 0.1667, 0.0696], ["N", 0.5, 0.5, 0.0696], ["N", 0.6667, 0.8333, 0.0696], ["N", 0.5, 0.0, 0.0696], ["N", 0.6667, 0.3333, 0.0696], ["N", 0.8333, 0.6667, 0.0696], ["N", 0.8333, 0.1667, 0.0696], ["Ga", 0.0, 0.5, 0.1116], ["Ga", 0.1667, 0.8333, 0.1116], ["Ga", 0.0, 0.0, 0.1116], ["Ga", 0.1667, 0.3333, 0.1116], ["Ga", 0.3333, 0.6667, 0.1116], ["Ga", 0.3333, 0.1667, 0.1116], ["Ga", 0.5, 0.5, 0.1116], ["Ga", 0.6667, 0.8333, 0.1116], ["Ga", 0.5, 0.0, 0.1116], ["Ga", 0.6667, 0.3333, 0.1116], ["Ga", 0.8333, 0.6667, 0.1116], ["Ga", 0.8333, 0.1667, 0.1116], ["N", 0.1667, 0.6667, 0.1254], ["N", 0.3333, 1.0, 0.1254], ["N", 0.1667, 0.1667, 0.1254], ["N", 0.3333, 0.5, 0.1254], ["N", 0.5, 0.8333, 0.1254], ["N", 0.5, 0.3333, 0.1254], ["N", 0.6667, 0.6667, 0.1254], ["N", 0.8333, 1.0, 0.1254], ["N", 0.6667, 0.1667, 0.1254], ["N", 0.8333, 0.5, 0.1254], ["N", 0.0, 0.8333, 0.1254], ["N", 1.0, 0.3333, 0.1254], ["Ga", 0.1667, 0.6667, 0.1674], ["Ga", 0.3333, 1.0, 0.1674], ["Ga", 0.1667, 0.1667, 0.1674], ["Ga", 0.3333, 0.5, 0.1674], ["Ga", 0.5, 0.8333, 0.1674], ["Ga", 0.5, 0.3333, 0.1674], ["Ga", 0.6667, 0.6667, 0.1674], ["Ga", 0.8333, 1.0, 0.1674], ["Ga", 0.6667, 0.1667, 0.1674], ["Ga", 0.8333, 0.5, 0.1674], ["Ga", 0.0, 0.8333, 0.1674], ["Ga", 1.0, 0.3333, 0.1674], ["N", 0.0, 0.5, 0.1812], ["N", 0.1667, 0.8333, 0.1812], ["N", 0.0, 0.0, 0.1812], ["N", 0.1667, 0.3333, 0.1812], ["N", 0.3333, 0.6667, 0.1812], ["N", 0.3333, 0.1667, 0.1812], ["N", 0.5, 0.5, 0.1812], ["N", 0.6667, 0.8333, 0.1812], ["N", 0.5, 0.0, 0.1812], ["N", 0.6667, 0.3333, 0.1812], ["N", 0.8333, 0.6667, 0.1812], ["N", 0.8333, 0.1667, 0.1812], ["Ga", 0.0, 0.5, 0.2232], ["Ga", 0.1667, 0.8333, 0.2232], ["Ga", 0.0, 0.0, 0.2232], ["Ga", 0.1667, 0.3333, 0.2232], ["Ga", 0.3333, 0.6667, 0.2232], ["Ga", 0.3333, 0.1667, 0.2232], ["Ga", 0.5, 0.5, 0.2232], ["Ga", 0.6667, 0.8333, 0.2232], ["Ga", 0.5, 0.0, 0.2232], ["Ga", 0.6667, 0.3333, 0.2232], ["Ga", 0.8333, 0.6667, 0.2232], ["Ga", 0.8333, 0.1667, 0.2232], ["N", 0.1667, 0.6667, 0.237], ["N", 0.3333, 1.0, 0.237], ["N", 0.1667, 0.1667, 0.237], ["N", 0.3333, 0.5, 0.237], ["N", 0.5, 0.8333, 0.237], ["N", 0.5, 0.3333, 0.237], ["N", 0.6667, 0.6667, 0.237], ["N", 0.8333, 1.0, 0.237], ["N", 0.6667, 0.1667, 0.237], ["N", 0.8333, 0.5, 0.237], ["N", 0.0, 0.8333, 0.237], ["N", 1.0, 0.3333, 0.237], ["H", 0.3333, 1.0, 0.2589], ["H", 0.1667, 0.1667, 0.2589], ["H", 0.3333, 0.5, 0.2589], ["H", 0.5, 0.8333, 0.2589], ["H", 0.6667, 0.6667, 0.2589], ["H", 0.6667, 0.1667, 0.2589], ["H", 0.8333, 0.5, 0.2589], ["H", 0.0, 0.8333, 0.2589], ["H", 1.0, 0.3333, 0.2589], ["Ta", 0.997, 0.8483, 0.9378], ["Ta", 0.6162, 0.188, 0.837], ["O", 0.0043, 0.9884, 0.9612], ["Ta", 0.5294, 0.6537, 0.6681], ["N", 0.6108, 0.8318, 0.6965], ["O", 0.6108, 0.8785, 0.8506], ["O", 0.9301, 0.0857, 0.7009], ["N", 0.8472, 0.8212, 0.9116], ["O", 0.1912, 0.9348, 0.6966], ["O", 0.8339, 0.4351, 0.6916], ["O", 0.3936, 0.8957, 0.6897], ["N", 0.9359, 0.0971, 0.7566], ["O", 0.3801, 0.6922, 0.9634], ["O", 0.5, 0.5077, 0.7489], ["N", 0.349, 0.8597, 0.9102], ["O", 0.332, 0.3048, 0.6982], ["Ta", 0.7282, 0.6515, 0.878], ["O", 0.8281, 0.1569, 0.8414], ["O", 0.7949, 0.9349, 0.8015], ["O", 0.5425, 0.5361, 0.8639], ["Ta", 0.6737, 0.1733, 0.9352], ["O", 0.0302, 0.6571, 0.7926], ["O", 0.0623, 0.9236, 0.7891], ["N", 0.2411, 0.3624, 0.8361], ["Ta", 0.8028, 0.4933, 0.9401], ["O", 0.6035, 0.0885, 0.8031], ["O", 0.8736, 0.6701, 0.6416], ["O", 0.5011, 0.5329, 0.9617], ["O", 0.5528, 0.1607, 0.7488], ["N", 0.677, 0.0228, 0.9101], ["Ta", 0.906, 0.5143, 0.8278], ["O", 0.1889, 0.8407, 0.6399], ["Ta", 0.4992, 0.8834, 0.8828], ["O", 0.6474, 0.3799, 0.6417], ["Ta", 0.1461, 0.8377, 0.8114], ["N", 0.8796, 0.6771, 0.9601], ["N", 0.0461, 0.3779, 0.8803], ["O", 0.7704, 0.7073, 0.7818], ["O", 0.3195, 0.2174, 0.8712], ["N", 0.4514, 0.4772, 0.643], ["Ta", 0.3222, 0.9791, 0.6618], ["O", 0.486, 0.2422, 0.8314], ["O", 0.8131, 0.8433, 0.7355], ["O", 0.3557, 0.4025, 0.9178], ["O", 0.815, 0.8291, 0.8581], ["O", 0.0036, 0.4158, 0.8201], ["N", 0.0394, 0.6437, 0.9022], ["Ta", 0.6992, 0.2814, 0.7175], ["O", 0.0587, 0.3417, 0.6905], ["Ta", 0.0461, 0.3042, 0.8452], ["O", 0.4997, 0.1532, 0.9176], ["N", 0.5459, 0.7361, 0.9076], ["O", 0.6879, 0.8524, 0.9633], ["O", 0.7127, 0.5332, 0.9097], ["Ta", 0.2126, 0.798, 0.7153], ["O", 0.331, 0.7708, 0.8612], ["O", 0.0857, 0.6821, 0.8423], ["Ta", 0.001, 0.261, 0.732], ["Ta", 0.979, 0.1613, 0.6628], ["Ta", 0.148, 0.0645, 0.8742], ["O", 0.822, 0.3456, 0.916], ["O", 0.5109, 0.4583, 0.8056], ["Ta", 0.6222, 0.9791, 0.6661], ["O", 0.7688, 0.3537, 0.8499], ["O", 0.982, 0.4912, 0.9563], ["N", 0.3451, 0.1605, 0.6454], ["N", 0.7294, 0.4682, 0.7421], ["N", 0.6373, 0.5691, 0.6833], ["N", 0.8057, 0.1243, 0.6465], ["O", 0.0932, 0.1418, 0.9092], ["O", 0.0124, 0.4991, 0.6416], ["O", 0.7906, 0.1594, 0.9625], ["Ta", 0.7979, 0.9722, 0.8398], ["O", 0.6101, 0.9355, 0.7558], ["Ta", 0.9014, 0.9202, 0.7709], ["O", 0.5321, 0.0595, 0.8662], ["O", 0.555, 0.2703, 0.6936], ["Ta", 0.6506, 0.5227, 0.7758], ["Ta", 0.1522, 0.5096, 0.6646], ["O", 0.0103, 0.0346, 0.6428], ["Ta", 0.4929, 0.9994, 0.7692], ["N", 0.4962, 0.0096, 0.6423], ["Ta", 0.7325, 0.9598, 0.7231], ["Ta", 0.3494, 0.4433, 0.7242], ["Ta", 0.4155, 0.3778, 0.8409], ["Ta", 0.3428, 0.9949, 0.9338], ["O", 0.2276, 0.5424, 0.9228], ["N", 0.1646, 0.9295, 0.8499], ["N", 0.1858, 0.3744, 0.7453], ["Ta", 0.7693, 0.5271, 0.6671], ["O", 0.3618, 0.5705, 0.6949], ["O", 0.1812, 0.8695, 0.9605], ["N", 0.6202, 0.8187, 0.6432], ["O", 0.312, 0.161, 0.9584], ["O", 0.8267, 0.6034, 0.8541], ["O", 0.334, 0.8616, 0.7468], ["Ta", 0.1832, 0.7952, 0.8794], ["Ta", 0.0423, 0.4792, 0.9134], ["O", 0.1305, 0.3286, 0.6421], ["O", 0.3279, 0.9222, 0.7988], ["Ta", 0.2257, 0.2461, 0.9365], ["O", 0.155, 0.3183, 0.9627], ["N", 0.1653, 0.9468, 0.9074], ["Ta", 0.4555, 0.3314, 0.6662], ["N", 0.7062, 0.1153, 0.7046], ["N", 0.7809, 0.4668, 0.7957], ["N", 0.6701, 0.34, 0.9607], ["O", 0.315, 0.631, 0.6429], ["O", 0.4961, 0.0252, 0.9617], ["Ta", 0.907, 0.5206, 0.7582], ["O", 0.0112, 0.0945, 0.8524], ["Ta", 0.4136, 0.5935, 0.9351], ["O", 0.0416, 0.6869, 0.7363], ["O", 0.1584, 0.636, 0.6922], ["N", 0.8965, 0.3515, 0.7444], ["Ta", 0.7164, 0.881, 0.925]]}, "structure_after_r2scan": {"lattice_angstrom": [[9.567, 5.524, 0.0], [-9.567, 5.524, 0.0], [0.0, 0.0, 46.544]], "sites_fractional": [["Ga", 0.9975, 0.4974, 0.6013], ["Ga", 0.1671, 0.8323, 0.6007], ["Ga", 0.0001, 0.0011, 0.6029], ["Ga", 0.1645, 0.3325, 0.6017], ["Ga", 0.3305, 0.6636, 0.6021], ["Ga", 0.3336, 0.1646, 0.6037], ["Ga", 0.4936, 0.4964, 0.6037], ["Ga", 0.6607, 0.8292, 0.6038], ["Ga", 0.4993, 0.0002, 0.6015], ["Ga", 0.6645, 0.3355, 0.6009], ["Ga", 0.8377, 0.6689, 0.6021], ["Ga", 0.8268, 0.1591, 0.6049], ["N", 0.1638, 0.6639, 0.5884], ["N", 0.3331, 0.0008, 0.5879], ["N", 0.1684, 0.1672, 0.5894], ["N", 0.3303, 0.4978, 0.5881], ["N", 0.4955, 0.8306, 0.5884], ["N", 0.4968, 0.3321, 0.5886], ["N", 0.6659, 0.6636, 0.5902], ["N", 0.8297, 0.9953, 0.5894], ["N", 0.6681, 0.1694, 0.5893], ["N", 0.8331, 0.4999, 0.5882], ["N", 0.0017, 0.8366, 0.5889], ["N", 0.9934, 0.3273, 0.5892], ["Ga", 0.1668, 0.6663, 0.5467], ["Ga", 0.3338, 0.0009, 0.5466], ["Ga", 0.1675, 0.1668, 0.5473], ["Ga", 0.3332, 0.4997, 0.5468], ["Ga", 0.4995, 0.8328, 0.5469], ["Ga", 0.4989, 0.3332, 0.547], ["Ga", 0.6662, 0.6663, 0.5478], ["Ga", 0.8326, 0.9994, 0.5476], ["Ga", 0.6677, 0.1672, 0.5472], ["Ga", 0.8334, 0.5001, 0.5466], ["Ga", 0.0002, 0.8343, 0.5469], ["Ga", 0.9985, 0.3318, 0.5472], ["N", 0.0, 0.5, 0.5333], ["N", 0.1667, 0.8333, 0.5333], ["N", 0.0, 0.0, 0.5333], ["N", 0.1667, 0.3333, 0.5333], ["N", 0.3333, 0.6667, 0.5333], ["N", 0.3333, 0.1667, 0.5333], ["N", 0.5, 0.5, 0.5333], ["N", 0.6667, 0.8333, 0.5333], ["N", 0.5, 0.0, 0.5333], ["N", 0.6667, 0.3333, 0.5333], ["N", 0.8333, 0.6667, 0.5333], ["N", 0.8333, 0.1667, 0.5333], ["Ga", 0.0, 0.5, 0.4912], ["Ga", 0.1667, 0.8333, 0.4912], ["Ga", 0.0, 0.0, 0.4912], ["Ga", 0.1667, 0.3333, 0.4912], ["Ga", 0.3333, 0.6667, 0.4912], ["Ga", 0.3333, 0.1667, 0.4912], ["Ga", 0.5, 0.5, 0.4912], ["Ga", 0.6667, 0.8333, 0.4912], ["Ga", 0.5, 0.0, 0.4912], ["Ga", 0.6667, 0.3333, 0.4912], ["Ga", 0.8333, 0.6667, 0.4912], ["Ga", 0.8333, 0.1667, 0.4912], ["N", 0.1667, 0.6667, 0.4775], ["N", 0.3333, 1.0, 0.4775], ["N", 0.1667, 0.1667, 0.4775], ["N", 0.3333, 0.5, 0.4775], ["N", 0.5, 0.8333, 0.4775], ["N", 0.5, 0.3333, 0.4775], ["N", 0.6667, 0.6667, 0.4775], ["N", 0.8333, 1.0, 0.4775], ["N", 0.6667, 0.1667, 0.4775], ["N", 0.8333, 0.5, 0.4775], ["N", 0.0, 0.8333, 0.4775], ["N", 1.0, 0.3333, 0.4775], ["Ga", 0.1667, 0.6667, 0.4354], ["Ga", 0.3333, 1.0, 0.4354], ["Ga", 0.1667, 0.1667, 0.4354], ["Ga", 0.3333, 0.5, 0.4354], ["Ga", 0.5, 0.8333, 0.4354], ["Ga", 0.5, 0.3333, 0.4354], ["Ga", 0.6667, 0.6667, 0.4354], ["Ga", 0.8333, 1.0, 0.4354], ["Ga", 0.6667, 0.1667, 0.4354], ["Ga", 0.8333, 0.5, 0.4354], ["Ga", 0.0, 0.8333, 0.4354], ["Ga", 1.0, 0.3333, 0.4354], ["N", 0.0, 0.5, 0.4217], ["N", 0.1667, 0.8333, 0.4217], ["N", 0.0, 0.0, 0.4217], ["N", 0.1667, 0.3333, 0.4217], ["N", 0.3333, 0.6667, 0.4217], ["N", 0.3333, 0.1667, 0.4217], ["N", 0.5, 0.5, 0.4217], ["N", 0.6667, 0.8333, 0.4217], ["N", 0.5, 0.0, 0.4217], ["N", 0.6667, 0.3333, 0.4217], ["N", 0.8333, 0.6667, 0.4217], ["N", 0.8333, 0.1667, 0.4217], ["Ga", 0.0, 0.5, 0.3796], ["Ga", 0.1667, 0.8333, 0.3796], ["Ga", 0.0, 0.0, 0.3796], ["Ga", 0.1667, 0.3333, 0.3796], ["Ga", 0.3333, 0.6667, 0.3796], ["Ga", 0.3333, 0.1667, 0.3796], ["Ga", 0.5, 0.5, 0.3796], ["Ga", 0.6667, 0.8333, 0.3796], ["Ga", 0.5, 0.0, 0.3796], ["Ga", 0.6667, 0.3333, 0.3796], ["Ga", 0.8333, 0.6667, 0.3796], ["Ga", 0.8333, 0.1667, 0.3796], ["N", 0.1667, 0.6667, 0.3659], ["N", 0.3333, 1.0, 0.3659], ["N", 0.1667, 0.1667, 0.3659], ["N", 0.3333, 0.5, 0.3659], ["N", 0.5, 0.8333, 0.3659], ["N", 0.5, 0.3333, 0.3659], ["N", 0.6667, 0.6667, 0.3659], ["N", 0.8333, 1.0, 0.3659], ["N", 0.6667, 0.1667, 0.3659], ["N", 0.8333, 0.5, 0.3659], ["N", 0.0, 0.8333, 0.3659], ["N", 1.0, 0.3333, 0.3659], ["H", 0.3333, 1.0, 0.3439], ["H", 0.1667, 0.1667, 0.3439], ["H", 0.3333, 0.5, 0.3439], ["H", 0.5, 0.8333, 0.3439], ["H", 0.6667, 0.6667, 0.3439], ["H", 0.6667, 0.1667, 0.3439], ["H", 0.8333, 0.5, 0.3439], ["H", 0.0, 0.8333, 0.3439], ["H", 1.0, 0.3333, 0.3439], ["Ga", 0.001, 0.4994, 0.9971], ["Ga", 0.1696, 0.8358, 1.0], ["Ga", 0.0007, 0.9994, 0.0013], ["Ga", 0.1671, 0.3339, 0.0017], ["Ga", 0.3389, 0.6701, 0.0012], ["Ga", 0.3347, 0.1669, 0.9995], ["Ga", 0.502, 0.5032, 0.0005], ["Ga", 0.6688, 0.8339, 0.0024], ["Ga", 0.5035, 0.0023, 0.0012], ["Ga", 0.667, 0.3333, 0.0003], ["Ga", 0.8402, 0.6685, 0.9995], ["Ga", 0.8311, 0.1666, 0.001], ["N", 0.1674, 0.6666, 0.0122], ["N", 0.3355, 0.0023, 0.0139], ["N", 0.1684, 0.1664, 0.0138], ["N", 0.3335, 0.5005, 0.0146], ["N", 0.5041, 0.8373, 0.015], ["N", 0.499, 0.3339, 0.0133], ["N", 0.6719, 0.667, 0.014], ["N", 0.8368, 0.0027, 0.0144], ["N", 0.6667, 0.1683, 0.0152], ["N", 0.8373, 0.5005, 0.0137], ["N", 0.0039, 0.8352, 0.0145], ["N", 0.0002, 0.3347, 0.0131], ["Ga", 0.1659, 0.6661, 0.055], ["Ga", 0.3335, 0.0005, 0.0557], ["Ga", 0.1672, 0.1665, 0.0558], ["Ga", 0.3336, 0.5002, 0.0561], ["Ga", 0.5005, 0.8343, 0.0564], ["Ga", 0.4999, 0.3332, 0.0554], ["Ga", 0.6678, 0.6662, 0.0558], ["Ga", 0.8341, 0.0008, 0.0561], ["Ga", 0.6665, 0.1671, 0.0563], ["Ga", 0.8343, 0.5002, 0.0553], ["Ga", 0.0002, 0.8331, 0.0559], ["Ga", 0.9997, 0.3342, 0.0554], ["N", 0.0, 0.5, 0.0696], ["N", 0.1667, 0.8333, 0.0696], ["N", 0.0, 0.0, 0.0696], ["N", 0.1667, 0.3333, 0.0696], ["N", 0.3333, 0.6667, 0.0696], ["N", 0.3333, 0.1667, 0.0696], ["N", 0.5, 0.5, 0.0696], ["N", 0.6667, 0.8333, 0.0696], ["N", 0.5, 0.0, 0.0696], ["N", 0.6667, 0.3333, 0.0696], ["N", 0.8333, 0.6667, 0.0696], ["N", 0.8333, 0.1667, 0.0696], ["Ga", 0.0, 0.5, 0.1116], ["Ga", 0.1667, 0.8333, 0.1116], ["Ga", 0.0, 0.0, 0.1116], ["Ga", 0.1667, 0.3333, 0.1116], ["Ga", 0.3333, 0.6667, 0.1116], ["Ga", 0.3333, 0.1667, 0.1116], ["Ga", 0.5, 0.5, 0.1116], ["Ga", 0.6667, 0.8333, 0.1116], ["Ga", 0.5, 0.0, 0.1116], ["Ga", 0.6667, 0.3333, 0.1116], ["Ga", 0.8333, 0.6667, 0.1116], ["Ga", 0.8333, 0.1667, 0.1116], ["N", 0.1667, 0.6667, 0.1254], ["N", 0.3333, 1.0, 0.1254], ["N", 0.1667, 0.1667, 0.1254], ["N", 0.3333, 0.5, 0.1254], ["N", 0.5, 0.8333, 0.1254], ["N", 0.5, 0.3333, 0.1254], ["N", 0.6667, 0.6667, 0.1254], ["N", 0.8333, 1.0, 0.1254], ["N", 0.6667, 0.1667, 0.1254], ["N", 0.8333, 0.5, 0.1254], ["N", 0.0, 0.8333, 0.1254], ["N", 1.0, 0.3333, 0.1254], ["Ga", 0.1667, 0.6667, 0.1674], ["Ga", 0.3333, 1.0, 0.1674], ["Ga", 0.1667, 0.1667, 0.1674], ["Ga", 0.3333, 0.5, 0.1674], ["Ga", 0.5, 0.8333, 0.1674], ["Ga", 0.5, 0.3333, 0.1674], ["Ga", 0.6667, 0.6667, 0.1674], ["Ga", 0.8333, 1.0, 0.1674], ["Ga", 0.6667, 0.1667, 0.1674], ["Ga", 0.8333, 0.5, 0.1674], ["Ga", 0.0, 0.8333, 0.1674], ["Ga", 1.0, 0.3333, 0.1674], ["N", 0.0, 0.5, 0.1812], ["N", 0.1667, 0.8333, 0.1812], ["N", 0.0, 0.0, 0.1812], ["N", 0.1667, 0.3333, 0.1812], ["N", 0.3333, 0.6667, 0.1812], ["N", 0.3333, 0.1667, 0.1812], ["N", 0.5, 0.5, 0.1812], ["N", 0.6667, 0.8333, 0.1812], ["N", 0.5, 0.0, 0.1812], ["N", 0.6667, 0.3333, 0.1812], ["N", 0.8333, 0.6667, 0.1812], ["N", 0.8333, 0.1667, 0.1812], ["Ga", 0.0, 0.5, 0.2232], ["Ga", 0.1667, 0.8333, 0.2232], ["Ga", 0.0, 0.0, 0.2232], ["Ga", 0.1667, 0.3333, 0.2232], ["Ga", 0.3333, 0.6667, 0.2232], ["Ga", 0.3333, 0.1667, 0.2232], ["Ga", 0.5, 0.5, 0.2232], ["Ga", 0.6667, 0.8333, 0.2232], ["Ga", 0.5, 0.0, 0.2232], ["Ga", 0.6667, 0.3333, 0.2232], ["Ga", 0.8333, 0.6667, 0.2232], ["Ga", 0.8333, 0.1667, 0.2232], ["N", 0.1667, 0.6667, 0.237], ["N", 0.3333, 1.0, 0.237], ["N", 0.1667, 0.1667, 0.237], ["N", 0.3333, 0.5, 0.237], ["N", 0.5, 0.8333, 0.237], ["N", 0.5, 0.3333, 0.237], ["N", 0.6667, 0.6667, 0.237], ["N", 0.8333, 1.0, 0.237], ["N", 0.6667, 0.1667, 0.237], ["N", 0.8333, 0.5, 0.237], ["N", 0.0, 0.8333, 0.237], ["N", 1.0, 0.3333, 0.237], ["H", 0.3333, 1.0, 0.2589], ["H", 0.1667, 0.1667, 0.2589], ["H", 0.3333, 0.5, 0.2589], ["H", 0.5, 0.8333, 0.2589], ["H", 0.6667, 0.6667, 0.2589], ["H", 0.6667, 0.1667, 0.2589], ["H", 0.8333, 0.5, 0.2589], ["H", 0.0, 0.8333, 0.2589], ["H", 1.0, 0.3333, 0.2589], ["Ta", 0.0033, 0.8475, 0.9376], ["Ta", 0.6408, 0.1863, 0.8375], ["O", 0.0043, 0.9829, 0.961], ["Ta", 0.5585, 0.6544, 0.6704], ["N", 0.6335, 0.8308, 0.697], ["O", 0.6285, 0.8676, 0.8523], ["O", 0.9466, 0.0826, 0.7015], ["N", 0.8548, 0.8182, 0.9109], ["O", 0.2116, 0.9326, 0.6971], ["O", 0.8534, 0.4305, 0.6915], ["O", 0.4174, 0.8979, 0.6887], ["N", 0.9521, 0.0943, 0.7574], ["O", 0.386, 0.6923, 0.9635], ["O", 0.5188, 0.498, 0.7496], ["N", 0.3568, 0.8514, 0.9101], ["O", 0.3531, 0.3051, 0.6981], ["Ta", 0.7463, 0.6492, 0.8772], ["O", 0.8429, 0.151, 0.8413], ["O", 0.8036, 0.9275, 0.8018], ["O", 0.559, 0.5372, 0.8635], ["Ta", 0.6786, 0.1655, 0.9348], ["O", 0.0449, 0.653, 0.7922], ["O", 0.0778, 0.9205, 0.7889], ["N", 0.2577, 0.3541, 0.8364], ["Ta", 0.8123, 0.4897, 0.9402], ["O", 0.6217, 0.0884, 0.8029], ["O", 0.8871, 0.6697, 0.6403], ["O", 0.4919, 0.5165, 0.9617], ["O", 0.5668, 0.1584, 0.7484], ["N", 0.6868, 0.0191, 0.9107], ["Ta", 0.9265, 0.5103, 0.8278], ["O", 0.2014, 0.8455, 0.6397], ["Ta", 0.5082, 0.8757, 0.8825], ["O", 0.6611, 0.3779, 0.6407], ["Ta", 0.162, 0.8348, 0.8112], ["N", 0.8852, 0.6737, 0.9595], ["N", 0.0607, 0.3743, 0.8799], ["O", 0.7866, 0.7008, 0.7821], ["O", 0.3372, 0.2103, 0.8719], ["N", 0.4658, 0.4799, 0.6441], ["Ta", 0.3359, 0.9808, 0.6619], ["O", 0.5108, 0.2418, 0.8331], ["O", 0.8288, 0.8413, 0.7364], ["O", 0.3656, 0.4061, 0.9155], ["O", 0.8442, 0.8269, 0.8567], ["O", 0.0252, 0.4121, 0.8194], ["N", 0.0464, 0.6331, 0.9007], ["Ta", 0.7169, 0.2797, 0.7179], ["O", 0.0652, 0.3359, 0.6902], ["Ta", 0.0625, 0.2988, 0.8448], ["O", 0.5045, 0.1449, 0.9172], ["N", 0.5518, 0.7336, 0.9077], ["O", 0.6889, 0.8381, 0.9635], ["O", 0.7283, 0.5305, 0.9085], ["Ta", 0.2309, 0.7937, 0.7157], ["O", 0.3453, 0.7742, 0.8599], ["O", 0.1017, 0.6794, 0.8417], ["Ta", 0.0184, 0.2575, 0.7323], ["Ta", 0.9836, 0.1569, 0.6631], ["Ta", 0.1623, 0.0612, 0.8742], ["O", 0.8284, 0.337, 0.9162], ["O", 0.5265, 0.45, 0.8063], ["Ta", 0.6243, 0.9729, 0.6673], ["O", 0.7942, 0.3518, 0.8505], ["O", 0.988, 0.4865, 0.9565], ["N", 0.3606, 0.1618, 0.6451], ["N", 0.7481, 0.464, 0.7422], ["N", 0.6662, 0.5671, 0.6826], ["N", 0.8114, 0.1209, 0.6465], ["O", 0.1105, 0.1381, 0.9094], ["O", 0.9966, 0.4926, 0.6419], ["O", 0.7951, 0.1536, 0.9626], ["Ta", 0.8135, 0.9655, 0.8403], ["O", 0.6264, 0.9335, 0.756], ["Ta", 0.9155, 0.9168, 0.7721], ["O", 0.5533, 0.055, 0.8662], ["O", 0.5764, 0.2691, 0.6923], ["Ta", 0.6675, 0.5158, 0.7771], ["Ta", 0.1424, 0.5011, 0.6635], ["O", 0.0182, 0.034, 0.6422], ["Ta", 0.5106, 0.9989, 0.7696], ["N", 0.5071, 0.0093, 0.6416], ["Ta", 0.7516, 0.9591, 0.724], ["Ta", 0.3711, 0.4418, 0.7247], ["Ta", 0.4332, 0.3726, 0.8421], ["Ta", 0.348, 0.986, 0.9332], ["O", 0.2317, 0.5389, 0.9231], ["N", 0.1775, 0.9254, 0.8496], ["N", 0.203, 0.3731, 0.7445], ["Ta", 0.7938, 0.521, 0.6654], ["O", 0.3944, 0.5761, 0.6965], ["O", 0.1855, 0.8656, 0.9603], ["N", 0.6228, 0.814, 0.6436], ["O", 0.3203, 0.1607, 0.9581], ["O", 0.8389, 0.5956, 0.8528], ["O", 0.3541, 0.8573, 0.7463], ["Ta", 0.1925, 0.7888, 0.8794], ["Ta", 0.046, 0.4687, 0.9127], ["O", 0.129, 0.3258, 0.6413], ["O", 0.3432, 0.921, 0.798], ["Ta", 0.2424, 0.2524, 0.936], ["O", 0.1642, 0.3191, 0.9618], ["N", 0.1719, 0.9374, 0.9067], ["Ta", 0.4743, 0.3312, 0.666], ["N", 0.7207, 0.111, 0.7047], ["N", 0.7978, 0.4581, 0.7956], ["N", 0.6754, 0.3386, 0.9601], ["O", 0.2951, 0.6164, 0.6407], ["O", 0.5012, 0.02, 0.9616], ["Ta", 0.924, 0.5166, 0.7584], ["O", 0.0266, 0.0915, 0.8521], ["Ta", 0.4161, 0.5916, 0.9352], ["O", 0.0604, 0.6837, 0.7359], ["O", 0.1796, 0.6329, 0.6922], ["N", 0.9123, 0.347, 0.7437], ["Ta", 0.7214, 0.8744, 0.9254]]}, "definitions": "The barrier for holes is the channel's valence edge less the insulator's, and that for electrons is the insulator's conduction edge less the channel's. By our own rule, the glass's valence edge passes over one filled level for every 20 anions, which in oxides usually puts it 0.2 to 0.7 eV under the highest, and with nitrogen can put it further. Its conduction edge passes over up to as many empty levels that are spread over fewer than ten atoms.", "run_times": ["r²SCAN and HSE06 on the channel's crystal (4 atoms): 11 s on 16 vCPUs (Intel Xeon).", "melt, quench and vibrations of the glass with PET-MAD, 6 runs (98 atoms): 1,614 to 2,679 s each on 4 vCPUs (AMD EPYC).", "r²SCAN relaxation of the glass in the DFT code, 6 runs (98 atoms): 198 to 735 s each on 16 vCPUs (AMD EPYC, Intel Xeon).", "levels of the glass in the DFT code, once with HSE06 and twice with dielectric-dependent PBE0, 6 runs (98 atoms): 195 to 745 s each on 16 vCPUs (AMD EPYC, Intel Xeon).", "melt and quench of the insulator on the channel with PET-MAD, 10 runs (284 atoms): 784 to 1,603 s each on 16 vCPUs (AMD EPYC, Intel Xeon).", "r²SCAN relaxation of the stack in the DFT code, 10 runs (374 atoms): 345 to 766 s each on 16 vCPUs (AMD EPYC)."]}